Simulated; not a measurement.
{"formula": "Ba3LaIn4", "space_group": "P4/mmm", "property": "plasma frequency and Fermi velocity", "method": {"name": "r²SCAN", "program": "The DFT code and BoltzTraP2 26.3.1", "known_error": "In our tests on 28 metals, its plasma frequencies missed the measured ones by 13% in the median and were mostly too high, most of all in the magnets Fe and FeSn, at 1.7 and 2.6 times the measured."}, "notes": ["BoltzTraP2 interpolated the bands from 654 irreducible k-points. The sums over the Fermi surface are at 300 K, without spin–orbit coupling. The plasma frequency is Drude's, unscreened. All electrons are taken to have one mean free path λ, which isn't calculated. Correlations that make electrons heavier are left out.", "These are the figures of the magnetic order that is given, and can change much with that order."], "caution": "The crystal's structure or ground state is in some doubt; see the notes after the results.", "structure": {"cell": {"a": 4.185, "c": 16.814}, "sites": [["Ba", "1a", 0, 0, 0], ["Ba", "2g", 0, 0, 0.2609], ["La", "1b", 0, 0, 0.5], ["In", "2h", 0.5, 0.5, 0.128], ["In", "2h", 0.5, 0.5, 0.3977]], "relaxed_in": "r²SCAN", "starting_structure": "a calculated one from the Alexandria database"}, "values": {"plasma_frequency_eV": 2.13, "rms_fermi_velocity_1e5_m_per_s": 3.86, "resistivity_times_mean_free_path_1e-16_ohm_m2": 45.4, "lowest_plasma_frequency_eV": 1.93, "highest_plasma_frequency_eV": 2.22, "resistivity_times_mean_free_path_along_best_axis_1e-16_ohm_m2": 40.2, "resistivity_times_mean_free_path_along_worst_axis_1e-16_ohm_m2": 61.3}, "ground_state": {"method": "r²SCAN", "program": "dft", "energy_above_hull_meV_per_atom": 50, "magnetic_order": "antiferromagnetic"}, "notes_on_the_results": {"notes": ["The plasma frequency is 2.22 eV in the ab plane and 1.93 along c, with a root mean square of 2.13. On their own k-mesh, these sums have 0.43 states per eV and atom at the Fermi level.", "The resistivity times λ is 40.2 × 10⁻¹⁶ Ω m² in the ab plane and 61.3 along c, with a harmonic mean of 45.4.", "The remaining notes are on the crystal's structure and ground state.", "Only some starts reach its moments, and DFT often gives such a metal moments that the real one lacks, so this one's may not be real."]}, "run_times": {"this_property": ["r²SCAN single point with band energies, 9 runs (16 atoms, 144 k-points, spin-polarised): from 40 s (bands at 50 k-points) to 4.1 min (bands at 320 k-points) on 16 vCPUs (AMD EPYC), summing to 19 min.", "BoltzTraP2, band interpolation and Boltzmann transport, 5 runs (16 atoms, 20 bands): from 3 s (24 irreducible k-points) to 8 s (654 irreducible k-points) on 4 vCPUs (AMD EPYC), summing to 23 s.", "Together these used 5.2 vCPU-hours."]}}